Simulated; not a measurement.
{"formula": "Sr6AgAu5", "space_group": "Cmmm", "property": "electric field gradients and quadrupole couplings", "method": {"name": "r²SCAN", "program": "dft", "known_error": "In our tests on 74 crystals, 83 quadrupole couplings of various elements lay typically 10% from the measured ones, and within 25% four times in five, though small ones can be far off."}, "notes": ["Spin–orbit coupling is left out, which can move the gradients at and beside Au. In our tests it moved some heavy elements' by next to nothing, and Bi's in Bi₂Se₃ by over half."], "caution": "Some of these results are doubtful; see the notes after them.", "structure": {"cell": {"a": 5.407, "b": 16.248, "c": 7.612}, "sites": [["Sr", "4k", 0, 0, 0.2552], ["Sr", "8n", 0, 0.3312, 0.2515], ["Ag", "2b", 0.5, 0, 0], ["Au", "2c", 0.5, 0, 0.5], ["Au", "4i", 0, 0.1616, 0], ["Au", "4j", 0, 0.1668, 0.5]], "relaxed_in": "r²SCAN", "starting_structure": "a calculated one from the Alexandria database"}, "values": {"sites": null}, "ground_state": {"method": "r²SCAN", "program": "dft", "energy_above_hull_meV_per_atom": 59, "magnetic_order": "none"}, "notes_on_the_results": {"notes": ["The gradients are for atoms at rest. Vzz is the tensor's principal value of largest size, in 10²¹ V/m², and η its asymmetry. C_Q is the size of eQVzz/h, for ¹⁹⁷Au, which has spin 3/2 and Q = +547 mb (Stone, IAEA, INDC(NDS)-0833, 2021). A site's number counts its element's sites in the structure's order. None is given as a value, since a gradient at Au didn't settle.", "The gradient at Au1 didn't settle, since its Vzz of about +2.74 changes by 1.73 on a coarser mesh of k-points.", "The gradient at Au2 didn't settle, since its Vzz of about −0.68 changes by 1.81 on a coarser mesh of k-points.", "The gradient at Au3 didn't settle, since its Vzz of about −0.74 changes by 1.83 on a coarser mesh of k-points.", "Vzz at other sites: Sr1 −0.59, Sr2 +0.32, Ag −0.36. Vzz at Sr2 and Ag is unsure, since it changes much with the k-points.", "At another element's site that isn't called unsure, a coarser mesh of k-points may change the gradient by up to a quarter, or by 0.04 × 10²¹ V/m² where it is small."]}, "run_times": {"this_property": ["r²SCAN single point with electric field gradients, 2 runs (12 atoms, 800 eV cutoff): 48 s (270 k-points) and 59 s (560 k-points) on 16 vCPUs (Intel Xeon)."]}}